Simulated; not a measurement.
{"formula": "BaMgO2", "space_group": "P4/nmm", "property": "point defect", "of": {"defect": "O vacancy", "site": ["O", "2a", 0.75, 0.25, 0]}, "method": {"name": "DD-RSH-CAM supercell at one k-point, with the atoms held where r²SCAN left them after a search in PBEsol, and corrected for its size", "program": "VASP 6.6.1, with our DFT code for the band gap and the permittivities, and pydefect 0.10.1 for the correction", "known_error": "Seven anion vacancies' levels were 0.2 eV from measured ones on average."}, "notes": ["In our tests on nine oxides of Zn, Cd or main-group metals, DD-RSH-CAM's gap was always wider than the measured one, by 0.7 eV on average. So this gap may be too wide, and levels may lie nearer one edge or both than is given.", "The remaining notes are on the crystal's structure and ground state.", "The gap in r²SCAN is typically 20 to 30% too narrow, by our tests."], "caution": "Some of these results are doubtful; see the notes after them.", "values": {"host_band_gap_eV": 5.67, "stable_charges": [2, 1, 0], "further_charges_may_be_stable": true, "transition_levels": [{"charges": "+2/+1", "above_valence_band_eV": 3.99, "below_conduction_band_eV": 1.68}, {"charges": "+1/0", "above_valence_band_eV": 4.62, "below_conduction_band_eV": 1.05}]}, "structure": {"origin_choice": 2, "cell": {"a": 3.935, "c": 7.799}, "sites": [["Ba", "2c", 0.25, 0.25, 0.3227], ["Mg", "2c", 0.25, 0.25, 0.921], ["O", "2a", 0.75, 0.25, 0], ["O", "2c", 0.25, 0.25, 0.6609]], "relaxed_in": "r²SCAN", "starting_structure": "a calculated one from the Alexandria database"}, "ground_state": {"method": "r²SCAN", "program": "our DFT code", "energy_above_hull_meV_per_atom": 35, "magnetic_order": "none"}, "notes_on_the_results": {"notes": ["Charges from +2 to 0 were calculated, in a supercell of 64 atoms whose images lie 11.1 Å apart. There, at one mean-value k-point, away from Γ, VASP relaxed seven defect structures with PBEsol, and then, with r²SCAN, the best at each charge that the defect held. A relaxation stops, often at its first step in the second functional, once it is predicted to gain under 4 meV more in the first or 8 meV in the second, and that gain is counted. One that runs out of steps may have up to 50 meV left. The size correction (after Kumagai and Oba) uses a static permittivity of 19.3 to 19.4 by axis. Of two sites it is on the one that is lowest at a charge of +2, by 0.59 eV in PBEsol. Its other charges were started only there, and on another site its levels may differ.", "VASP then ran DD-RSH-CAM on three of the defect's structures and on the perfect cell, with the atoms held. Those are the states that were stable in r²SCAN or might become so, and the hybrid hasn't tested any other charge. The valence-band top is the perfect cell's highest level, moved by r²SCAN's step from its k-point to the true top, and the gap of 5.7 eV is DD-RSH-CAM's by our DFT code. DD-RSH-CAM's share of exact exchange falls from 100% at short range to 27% at long range, which is the inverse of the crystal's electronic permittivity, and is half way between at 0.3 Å.", "As the Fermi level rises through the gap, the defect's charge goes from +2 to +1, then 0. (+2/+1) lies 3.99 eV above the valence-band top and 1.68 eV below the conduction-band bottom. (+1/0) lies 4.62 eV above the valence-band top and 1.05 eV below the conduction-band bottom. No negative state was found to be stable in the gap.", "Counting from the valence-band top, the study from r²SCAN's energies, in HSE06's gap of 4.2 eV, has (+2/+1) at 2.92 eV; (+1/0) at 3.60 eV. That puts (+2/+1) 1.27 eV and (+1/0) 0.59 eV below HSE06's conduction-band bottom.", "At a charge of +2, its 4 nearest Mg (at first 2.06 Å away) move about 0.25 Å outwards. At a charge of +1, with one unpaired electron and 47% of the atoms' spin on four O, its 4 nearest Mg (at first 2.06 Å away) move about 0.15 Å outwards. At a charge of 0, its 4 nearest Mg (at first 2.06 Å away) move about 0.05 Å outwards.", "No run was made at a negative charge, since the search stops where PBEsol shows no level of the defect's own for more electrons, so such a state isn't ruled out."]}, "run_times": {"this_property": ["Our DFT code, r²SCAN DFPT permittivity and Born charges with their ground state (8 atoms, 64 k-points, further k-points of its own for the field's response): 19 s on 4 vCPUs (AMD EPYC).", "Our DFT code, RPA@r²SCAN dielectric matrix at one q-point with its ground state (8 atoms, 4 k-points, 1,084 empty bands, 150 eV screening cutoff): 19 s on 16 vCPUs (Intel Xeon).", "Our DFT code, DD-RSH-CAM single point (8 atoms, 75 k-points): 23 s on 16 vCPUs (Intel Xeon).", "Our DFT code, DD-RSH-CAM's screened stand-in single point with band energies (8 atoms, 75 k-points, bands at 3 k-points): 35 s on 16 vCPUs (Intel Xeon).", "Our DFT code, r²SCAN single point (8 atoms, 64 k-points): 3 s on 4 vCPUs (AMD EPYC).", "Our DFT code, HSE06 single point with band energies (8 atoms, 75 k-points, bands at 3 k-points): 34 s on 16 vCPUs (Intel Xeon).", "Our DFT code, r²SCAN single point with band energies (8 atoms, 144 k-points, bands at 4 k-points): 4 s on 4 vCPUs (AMD EPYC).", "Our DFT code, r²SCAN DFPT Γ-point phonons, permittivity and Born charges with their ground state (8 atoms, 64 k-points, further k-points of its own for the field's response): 36 s on 4 vCPUs (AMD EPYC).", "pydefect, finite-size charge corrections, 9 runs: 2 to 3 s each on 4 vCPUs, summing to 21 s.", "Its runs, timed or not, include those on the perfect crystal, and the semilocal search for the defect's structures."]}}